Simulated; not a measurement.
{"formula": "K3Sn(CO3)(PO4)", "space_group": "P2_1/m", "property": "orbital make-up of the electronic states", "method": {"name": "r²SCAN, with Löwdin's projections of the states", "program": "our DFT code", "known_error": "In our tests on 61 crystals, our DFT code and VASP agreed within 0.05 eV on a centre and 1 point on a share nine times in ten, but another choice of orbitals often changes a share by 10 to 60% of itself, and typically moves a centre by 0.1 eV, or by 0.3 for an early metal's d and 0.7 for a metal's p."}, "notes": ["Our DFT code projects the states on free atoms' orbitals, made orthogonal by Löwdin's method, and our own script averages over energy, so counts and shares are approximate.", "A shell's centre is the mean energy of the middle 80% of its filled states, over all its element's atoms, and its marks are the means around their 10% and 90% points. Its count includes its share of the bonds, so a formally empty shell has one too.", "What a shell has below the lowest energy that is counted, as in the 2s bands of N, O and F, is left out, so its count can be short.", "Energies are from the valence-band top, and states are counted down to −12 eV, or −17 for K 3p and Sn 5s. A shell may have gaps between its marks, so its centre is a mean and needn't be a level. Weight in a distant band can pull a mark far out, and the centre too.", "The shares of the highest filled and the lowest empty state are means over any states that are degenerate with them. Those within 0.3 eV can differ, since a flatter band nearby can outweigh that state.", "These states are calculated without spin–orbit coupling, which would split Sn 5p.", "The remaining notes are on the crystal's structure and ground state.", "The gap in r²SCAN is typically 20 to 30% too narrow, by our tests."], "caution": "Some of these results are doubtful; see the notes after them.", "structure": {"cell": {"a": 6.215, "b": 7.03, "c": 9.838, "beta": 95.31}, "sites": [["K", "2e", 0.223, 0.25, 0.4196], ["K", "4f", 0.2941, 0.0044, 0.7642], ["Sn", "2e", 0.8192, 0.25, 0.8711], ["C", "2e", 0.7568, 0.25, 0.5751], ["P", "2e", 0.2044, 0.25, 0.105], ["O", "2e", 0.1527, 0.25, 0.9456], ["O", "2e", 0.446, 0.25, 0.1409], ["O", "2e", 0.5686, 0.25, 0.619], ["O", "2e", 0.7855, 0.25, 0.4489], ["O", "2e", 0.929, 0.25, 0.6652], ["O", "4f", 0.0987, 0.0734, 0.1661]], "relaxed_in": "r²SCAN", "starting_structure": "a calculated one from the Alexandria database"}, "values": {"filled_shells": {"K 3p": {"electrons_per_atom": 6.0, "centre_eV": -12.8, "lower_mark_eV": -13.3, "upper_mark_eV": -12.5}, "Sn 5s": {"electrons_per_atom": 1.6, "centre_eV": -3.8, "lower_mark_eV": -8.6, "upper_mark_eV": -0.2}, "Sn 5p": {"electrons_per_atom": 1.2, "centre_eV": -3.11, "lower_mark_eV": -7.2, "upper_mark_eV": -0.3}, "C 2p": {"electrons_per_atom": 1.4, "centre_eV": -6.69, "lower_mark_eV": -7.1, "upper_mark_eV": -6.3}, "P 3p": {"electrons_per_atom": 1.1, "centre_eV": -5.43, "lower_mark_eV": -6.7, "upper_mark_eV": -3.6}, "O 2p": {"electrons_per_atom": 4.9, "centre_eV": -3.51, "lower_mark_eV": -7.3, "upper_mark_eV": -1.2}}, "shares_within_0.3_eV_of_the_valence_band_top_percent": {"O 2p": 53, "Sn 5s": 26, "Sn 5p": 15, "the rest": 5}, "shares_within_0.3_eV_of_the_conduction_band_bottom_percent": {"Sn 5p": 23, "O 2p": 5, "Sn 5s": 1, "the rest": 71}, "shares_of_the_highest_filled_state_percent": {"O 2p": 54, "Sn 5s": 28, "Sn 5p": 15, "the rest": 3}, "shares_of_the_lowest_empty_state_percent": {"Sn 5p": 20, "O 2p": 5, "the rest": 74}}, "ground_state": {"method": "r²SCAN", "program": "our DFT code", "energy_above_hull_meV_per_atom": 48, "magnetic_order": "none"}, "notes_on_the_results": {"notes": ["The highest energy at which K 3p holds most of the states is −12.33 eV, and the next band begins 2.85 eV above that.", "The rest of the states lies in shells that aren't named, such as most elements' outer s, or in no orbital, as between the atoms. At the conduction-band bottom it is so large that the named shells are a poor description. Most metals' empty p shells aren't projected on, so their neighbours' counts and shares take in part of that weight."]}, "run_times": {"this_property": ["Our DFT code, r²SCAN single point with density of states (26 atoms, 48 k-points, 432-point k-mesh for the density of states): 94 s on 16 vCPUs (Intel Xeon)."]}}